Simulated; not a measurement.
{"formula": "YSc2Ag3", "space_group": "P4/mmm", "property": "optical response and colour of a metal", "method": {"name": "r²SCAN", "program": "dft", "known_error": "In our tests on 21 metals, its reflectance near 633 nm missed the measured one by 4 percentage points in the median, but by 19 to 28 in copper, TiN and AuAl₂, and in an earlier test by 38 in VN."}, "notes": ["The spectrum is that of independent particles, without local fields or spin–orbit coupling. The free electrons' damping isn't calculated, but taken as 0.1 eV. The transitions between bands are smeared by 0.1 eV, and their lifetimes, which would smooth peaks and dips, are left out.", "A reflectance is a flat surface's at normal incidence, and the colour is that of its mirror reflection in daylight. They and ε are means over polarisations. The film is free-standing and has that mean ε, and the sunlight is AM1.5G. The sphere is far smaller than the wavelength, and a value for a range is a mean over photon energy.", "r²SCAN puts the filled d bands of Ag too high, so any transitions from them begin too low, in a true metal by some tenths of an eV.", "The lowest plasmon is taken as the first energy at which ε₁ rises through zero with an ε₂ under 2, or under 5 if that zero is sharp. The strongest peak of energy loss can lie far higher. Over 8 eV ε₁ often grazes zero, so the plasmon can be many eV wide, and another zero could have counted. Its energy hasn't been tested against measurement."], "values": {"unscreened_plasma_energy_of_free_electrons_eV": 4.73, "least_unscreened_plasma_energy_over_polarisations_eV": 4.0, "polarisation_of_plasmon_and_onset": "across c", "lowest_plasmon_eV": 11.15, "interband_onset_eV": null, "reflectance_percent": {"450 nm": 37, "550 nm": 37, "633 nm": 47, "650 nm": 49}, "permittivity_at_633_nm": {"ε1": -2.8, "ε2": 6.8}, "interband_ε2": {"0.5 eV": 84, "0.75 eV": 34, "1 eV": 14, "1.25 eV": 9.5, "1.5 eV": 7.4, "2 eV": 6.4, "3 eV": 6.9, "5 eV": 5.4}, "plasmonic_quality_−ε1/ε2_at_633_nm": 0.41, "colour_CIELAB": {"L*": 69, "a*": 5, "b*": 3, "C*": 6}, "sunlight_absorbed_by_an_opaque_piece_percent": 40, "daylight_through_a_10_nm_film_percent": 50, "width_of_hyperbolic_range_eV": 0.0, "absorption_of_a_small_sphere_in_water_um2_per_um3": {"400 to 700 nm": 30, "700 to 1350 nm": 9.3}, "mean_interband_ε2_from_800_to_2500_nm": 25}, "structure": {"cell": {"a": 3.487, "c": 10.433}, "sites": [["Y", "1a", 0, 0, 0], ["Sc", "2g", 0, 0, 0.3399], ["Ag", "1d", 0.5, 0.5, 0.5], ["Ag", "2h", 0.5, 0.5, 0.188]], "relaxed_in": "r²SCAN", "starting_structure": "a calculated one from the Alexandria database"}, "ground_state": {"method": "r²SCAN", "program": "dft", "energy_above_hull_meV_per_atom": 8, "magnetic_order": "none"}, "notes_on_the_results": {"notes": ["The free electrons' plasma energy is 4.73 eV (5.1 across c and 4.0 along c). The plasmon is given for light polarised across c, where the crystal conducts best. That polarisation's ε₁ first rises through zero at 2.22 eV, but with an ε₂ of 7.1 that is too damped to count as a plasmon. The lowest zero that is sharp, or has little loss, is the plasmon at 11.15 eV.", "Up to 8 eV, the mean ε₂ of the transitions between bands has a local peak of 10 at 6.2 eV. For light polarised across c, the ε₂ of the transitions between bands is already over 1 at 0.3 eV, the lowest energy that is looked at, so no onset is given. A clear window, in which it stays under 1 just above the plasmon, is looked for only where the plasmon lies under 5 eV.", "At 633 nm, depending on the polarisation, it reflects 45% across c and 50% along c, a contrast of 4 points by the unrounded values.", "Between 0.5 and 5 eV, a small sphere of it in water absorbs with its most prominent peak at 4.20 eV, where its cross-section for each volume is 52 μm² per μm³ and ε is 0.66 + 4.3i. The sphere's plasmon needs ε₁ near −3.5 and a small ε₂.", "From 3.65 eV to 4.02 eV, ε₁ is negative for one polarisation and positive for another, and that is the widest of several such stretches. But to count as hyperbolic it has to be larger in size than ε₂ in both, and no such range is 0.05 eV wide. Within that stretch it comes nearest at 3.80 eV, where ε is 0.76 + 6.4i across c and −0.55 + 6.0i along c."]}, "run_times": {"this_property": ["r²SCAN single point with independent-particle optics (6 atoms, 486 k-points, 100 bands, k·p interpolation between the k-points): 58 s on 4 vCPUs (AMD EPYC)."]}}